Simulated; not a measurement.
{"formula": "U2Pt2In", "space_group": "P4/mbm", "property": "relaxed structure and formation energy", "method": {"name": "r²SCAN", "program": "dft", "known_error": "On compounds of Pa to Cm in our tests, with or without rVV10, it missed over 50 measured formation enthalpies by 0.07 to 0.08 eV per atom and 147 volumes by 2.2% on average. Its competing phases and elements may have used any of our builds. Put on one zero, their energies agreed within 0.13 meV per atom in nine of ten, but about one magnetic run in fifty ended in another state."}, "notes": ["A learned potential took the relaxation's first steps, and DFT finished it. No distortion of lower symmetry was looked for, except any that an order of spins or orbitals brings, so the crystal may be unstable against one.", "The values with spin–orbit coupling rest on a further run, with no atom moved and the spins started along c. All the others leave it out. With Pa to Cm we haven't tested the coupling's effect on the formation energy against measurement, and it can differ much between functionals and between programs.", "The hull is built from a list of measured and predicted phases of these elements, in the same method. Most of those were relaxed by a learned potential and then loosely by DFT, which in a few left the potential's cell as it was.", "In our tests the cohesive energies of 22 transition metals missed by 0.4 eV per atom on average, and a compound carries its elements' errors in proportion.", "In our tests the cohesive energies of Th to Cm missed by up to 1 eV per atom.", "The states at the Fermi level are averaged over about 0.1 eV.", "The formation energy is relative to α-U, fcc Pt and tetragonal In.", "A partly filled 5f shell has several states in r²SCAN, and a calculation can end in one that is up to 0.1 eV per atom above the lowest, with another gap and another ranking of the magnetic orders. In our tests, r²SCAN's volumes for metals with moments on uranium ran from 4% too small to 7% too large.", "The moments on uranium are the spins alone, without the orbital moment, which opposes the spin and is usually as large or larger. The real moments on uranium, and their order, may be quite different, and in many such metals they vanish.", "Uranium has no stable isotope, so this crystal is radioactive.", "DFT can miss strong correlation in the 5f bands of uranium, so the real states at the Fermi level may be quite different.", "r²SCAN can give a metal moments that are too large, or that the real one lacks, and can choose the wrong order."], "caution": "Some of these results are doubtful; see the notes after them.", "values": {"formation_energy_eV_per_atom": -0.804, "energy_above_hull_meV_per_atom": 0, "cohesive_energy_eV_per_atom": 5.74, "band_gap_eV": 0.0, "states_at_fermi_level_per_eV_per_atom": 1.02, "unenhanced_sommerfeld_coefficient_mJ_per_K2_per_mol_of_atoms": 2.41, "density_g_per_cm3": 14.41, "volume_Å3_per_atom": 22.61, "magnetic_order": "antiferromagnetic", "kind_of_order_is_decided_in_this_method": false, "net_moment_μB_per_formula_unit": 0.0, "formation_energy_with_spin_orbit_eV_per_atom": -0.803, "band_gap_with_spin_orbit_eV": 0.0, "states_at_fermi_level_with_spin_orbit_per_eV_per_atom": 1.09, "dimensions_of_bonding": 3, "is_polar": false, "nearest_neighbours_Å": {"U–Pt": 2.86, "Pt–In": 3.05}, "neighbours": {"U": "6 Pt (2 at 2.86 and 4 at 3.02 Å), 4 In at 3.43 Å and 3 U (2 at 3.73 and 1 at 3.79 Å)", "Pt": "6 U (2 at 2.86 and 4 at 3.02 Å), 1 Pt at 2.89 Å and 2 In at 3.05 Å", "In": "4 Pt at 3.05 Å, 8 U at 3.43 Å and 2 In at 3.73 Å"}, "lowest_mixture_of_other_formulas": [{"formula": "UPtIn", "space_group": "P-62m", "share_of_atoms": 0.6, "formation_energy_eV_per_atom": -0.752, "structure_is_from": "the Materials Project"}, {"formula": "UPt", "space_group": "Cmcm", "share_of_atoms": 0.4, "formation_energy_eV_per_atom": -0.845, "structure_is_from": "the Materials Project"}], "energy_above_that_mixture_meV_per_atom": -15}, "measured": ["Measured: Sommerfeld coefficient 170 mJ/(K²·mol of atoms) (U3Si2 type).", "Measured: band gap 0 eV (U3Si2 type, a metal, no gap)."], "structure": {"cell": {"a": 7.787, "c": 3.73}, "sites": [["U", "4g", 0.172, 0.672, 0], ["Pt", "4h", 0.3688, 0.8688, 0.5], ["In", "2b", 0, 0, 0.5]], "relaxed_in": "r²SCAN", "before_relaxation": {"source": "a calculated one from the Materials Project", "left_out_as_compressed": true, "compared_with": "the relaxed cell, which is over 3% larger"}}, "notes_on_the_results": {"notes": ["The crystal's relaxation began in space group P4_2/mnm with 20 atoms in the primitive cell, and ended within 0.03 Å of the higher symmetry of space group P4/mbm.", "No other structure of this formula was found to lie lower.", "The relaxed crystal is itself among the listed phases, one from the Materials Project, and the Materials Project or the COD lists a sample in that entry's space group, which needn't be the relaxed crystal's.", "The magnetic order is undecided, since the lowest states are too close to rank with confidence.", "In its magnetic order, a distortion shifts atoms by up to 0.01 Å, which is averaged out in the structure that is given."]}, "run_times": {"relaxation_and_ground_state": ["r²SCAN single point, 6 runs: from 28 s (20 atoms, 96 k-points, light settings) to 10 min (40 atoms, 4×4×4 k-mesh, spin-polarised, light settings) on 4 vCPUs, summing to 30 min.", "r²SCAN single point, 26 runs (spin-polarised): from 16 s (20 atoms, 96 k-points, light settings) to 2.7 min (20 atoms, 200 k-points) on 16 vCPUs, summing to 29 min.", "r²SCAN single point, 5 runs (spin-polarised, light settings): from 6 s (40 atoms, 54 k-points) to 36 s (80 atoms, 32 k-points) on one H100 GPU, summing to 63 s.", "r²SCAN relaxation (20 atoms, 5×5×5 k-mesh, spin-polarised, 8 steps): 26 min on 4 vCPUs (Intel Xeon).", "r²SCAN relaxation, 8 runs (20 atoms, spin-polarised): from 4.0 min (200 k-points, 6 steps) to 77 min (5×5×5 k-mesh, 6 steps) on 16 vCPUs, summing to 3.5 h.", "r²SCAN single point, 3 runs (20 atoms, spin-polarised): from 2.9 min (96 k-points, light settings) to 13 min (200 k-points) on 4 vCPUs, summing to 19 min.", "r²SCAN single point, 21 runs (20 atoms, spin-polarised, light settings): from 50 s (128 k-points) to 9.6 min (96 k-points) on 16 vCPUs, summing to 70 min.", "r²SCAN single point, 2 runs (40 atoms, 48 k-points, spin-polarised, light settings): 26 to 33 s each on one H100 GPU.", "r²SCAN single point, 2 runs (20 atoms, 200 k-points, spin-polarised): 24 to 25 min each on 32 vCPUs (Intel Xeon).", "r²SCAN relaxation, with its SCF unconverged (20 atoms, 5×5×5 k-mesh, spin-polarised): 7.5 min on 16 vCPUs (AMD EPYC).", "r²SCAN single point, with its SCF unconverged, 2 runs (20 atoms, 200 k-points, spin-polarised): 9.7 to 17 min each on 16 vCPUs.", "r²SCAN single point with band energies (20 atoms, 200 k-points, bands at 91 k-points, spin-polarised): 2.0 min on 16 vCPUs (AMD EPYC).", "r²SCAN single point with density of states (20 atoms, 54 k-points, 432-point k-mesh for the density of states, spin-polarised): 90 s on 16 vCPUs (AMD EPYC).", "r²SCAN+SOC single point with density of states (20 atoms, 54 k-points, 432-point k-mesh for the density of states): 4.7 min on 16 vCPUs (AMD EPYC).", "Together these used 126 vCPU-hours and 2.0 min of an H100."]}}